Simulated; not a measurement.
{"formula": "Na2SrHgBr6", "space_group": "R3", "property": "relaxed structure and formation energy", "method": {"name": "r²SCAN+rVV10", "program": "dft"}, "notes": ["A learned potential took the relaxation's first steps, and DFT finished it. No distortion of lower symmetry was looked for, except any that an order of spins or orbitals brings, so the crystal may be unstable against one.", "The values with spin–orbit coupling rest on a further run, with no atom moved. All the others leave it out.", "The hull is built from a list of measured and predicted phases of these elements, in the same method. Most of those were relaxed by a learned potential and then loosely by DFT, which in a few left the potential's cell as it was.", "A label such as Na1 counts that element's sites, in the structure's order.", "The formation energy is relative to bcc Na, fcc Sr (ferromagnetic in r²SCAN+rVV10, unlike the real metal; the moments lower that metal by about 8 meV per Sr atom), solid Hg and solid Br₂.", "Our list of phases has no other structure of this formula, so none was compared.", "The gap of a halide in r²SCAN+rVV10 is typically 25 to 35% too narrow, by our tests."], "values": {"formation_energy_eV_per_atom": -1.554, "energy_above_hull_meV_per_atom": 56, "cohesive_energy_eV_per_atom": 2.94, "band_gap_eV": 2.79, "gap_is_direct": false, "least_direct_gap_eV": 2.87, "density_g_per_cm3": 4.38, "volume_Å3_per_atom": 30.85, "magnetic_order": "none", "formation_energy_with_spin_orbit_eV_per_atom": -1.548, "band_gap_with_spin_orbit_eV": 2.7, "least_direct_gap_with_spin_orbit_eV": 2.79, "dimensions_of_bonding": 3, "is_polar": true, "nearest_neighbours_Å": {"Hg–Br": 2.78, "Na–Br": 2.85, "Sr–Br": 2.99}, "neighbours": {"Na1": "6 Br (3 at 2.85 and 3 at 3.00 Å) [NaBr₆ octahedron, angles 83 to 100°]", "Na2": "6 Br (3 at 2.91 and 3 at 2.97 Å) [NaBr₆ octahedron, angles 79 to 99°]", "Sr": "6 Br (3 at 2.99 and 3 at 3.09 Å) [SrBr₆ octahedron, angles 82 to 101°]", "Hg": "6 Br (3 at 2.78 and 3 at 2.89 Å) [HgBr₆ octahedron, angles 82 to 99°]", "Br1": "2 Na at 2.85 and 2.97 Å, 1 Hg at 2.89 Å and 1 Sr at 2.99 Å", "Br2": "1 Hg at 2.78 Å, 2 Na at 2.91 and 3.00 Å and 1 Sr at 3.09 Å"}, "shortest_distances_of_other_pairs_Å": {"Na–Hg": 3.89, "Na–Sr": 3.9}, "lowest_mixture_of_other_formulas": [{"formula": "NaBr", "space_group": "Fm-3m", "share_of_atoms": 0.4, "formation_energy_eV_per_atom": -1.8, "structure_is_from": "the Materials Project"}, {"formula": "HgBr2", "space_group": "Cmc2_1", "share_of_atoms": 0.3, "formation_energy_eV_per_atom": -0.542, "structure_is_from": "the Materials Project"}, {"formula": "SrBr2", "space_group": "P4/n", "share_of_atoms": 0.3, "formation_energy_eV_per_atom": -2.424, "structure_is_from": "the Materials Project"}], "energy_above_that_mixture_meV_per_atom": 56}, "structure": {"cell": {"a": 7.338, "c": 19.848}, "sites": [["Na", "3a", 0, 0, 0], ["Na", "3a", 0, 0, 0.4978], ["Sr", "3a", 0, 0, 0.1964], ["Hg", "3a", 0, 0, 0.6937], ["Br", "9b", 0.0131, 0.7079, 0.5989], ["Br", "9b", 0.0202, 0.3419, 0.7612]], "relaxed_in": "r²SCAN+rVV10", "before_relaxation": {"source": "a calculated one from the Alexandria database", "space_group": "R3", "cell": {"a": 7.511, "c": 20.193}, "sites": [["Na", "3a", 0, 0, 0], ["Na", "3a", 0, 0, 0.4991], ["Sr", "3a", 0, 0, 0.1992], ["Hg", "3a", 0, 0, 0.6973], ["Br", "9b", 0.0055, 0.7063, 0.6019], ["Br", "9b", 0.0274, 0.3435, 0.7644]]}}, "notes_on_the_results": {"notes": ["Through its 6 Br, Na1 shares a face with 1 Sr, edges with 3 Hg, and corners with 6 Na (Na–Br–Na 129 to 136°) and 3 Sr. Through its 6 Br, Na2 shares a face with 1 Hg, edges with 3 Sr, and corners with 6 Na (Na–Br–Na 129 to 136°) and 3 Hg. Through its 6 Br, Sr shares a face with 1 Na, edges with 3 Na, and corners with 3 Na and 6 Hg. Through its 6 Br, Hg shares a face with 1 Na, edges with 3 Na, and corners with 3 Na and 6 Sr.", "No moments survive from a start with parallel spins.", "The band gap is indirect, from a point near k = (0.16, 0.21, 0.16) to Γ. The least direct gap lies at Γ. Here k is in the reciprocal axes of the conventional cell."], "on_the_method": {"known_error": "On compounds with a large volume per atom in our tests, it missed measured formation enthalpies by 0.06 eV per atom and volumes by 1.7% on average. Its competing phases and elements may have used any of our builds. Put on one zero, their energies agreed within 0.13 meV per atom in nine of ten, but about one magnetic run in fifty ended in another state."}}, "run_times": {"relaxation_and_ground_state": ["The learned potential PET-MAD, first guess at the structure, which DFT may not use (10 atoms): 14 s on 4 vCPUs (Intel Xeon).", "r²SCAN+rVV10 single point, 3 runs (10 atoms): from 10 s (25 k-points) to 25 s (5×5×5 k-mesh) on 4 vCPUs (Intel Xeon), summing to 50 s.", "r²SCAN+rVV10 relaxation (10 atoms, 3×3×3 k-mesh, 5 steps): 24 s on 4 vCPUs (Intel Xeon).", "r²SCAN+rVV10 single point with band energies, 3 runs (10 atoms, 3×3×3 k-mesh): from 17 s (bands at 15 k-points) to 28 s (bands at 41 k-points) on 4 vCPUs (Intel Xeon), summing to 64 s.", "r²SCAN+rVV10+SOC single point with band energies (10 atoms, 25 k-points, bands at 9 k-points): 10 s on 16 vCPUs (Intel Xeon).", "Together these used 13 vCPU-minutes."]}}